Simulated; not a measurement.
{"formula": "Be3Al2Si6O18", "space_group": "P6/mcc", "property": "relaxed structure and ground state", "method": {"name": "r²SCANh", "program": "dft", "in_general": "The crystal is relaxed with density functional theory in a plane-wave PAW code, using r²SCANh, a hybrid of r²SCAN with a tenth of exact exchange, with spin. DFT starts from a learned potential's guess (PET-MAD or PET-OMat) where that lies near the starting structure, and from the starting structure too where the guess goes far. A few collinear magnetic orders are tried wherever a moment survives, and the relaxation keeps the starting symmetry unless such an order lowers it. All this is at 0 K, for perfectly ordered crystals, without zero-point energy, spin–orbit coupling, a Hubbard U or long-range dispersion forces. Here r²SCAN relaxes each crystal first and searches its magnetic orders. r²SCANh then relaxes it again on a coarser k-mesh, and its energy is corrected to the usual mesh by the change that r²SCAN shows between the two. That leaves an error of about 2 meV per atom in an insulator, and up to 20 in a metal. Where both functionals give a crystal no moments and a gap of over 0.15 eV, and r²SCAN shows that the coarser mesh displaces its structure, that is corrected in the same way."}, "values": {"volume_Å3_per_atom": 11.6, "density_g_per_cm3": 2.65, "formation_energy_eV_per_atom": -3.107, "band_gap_eV": 7.06, "least_direct_gap_eV": 7.14, "magnetic_order": "none"}, "structure": {"cell": {"a": 9.194, "c": 9.193}, "sites": [["Be", "6f", 0.5, 0, 0.25], ["Al", "4c", "1/3", "2/3", 0.25], ["Si", "12l", 0.1158, 0.3882, 0], ["O", "12l", 0.0738, 0.7632, 0], ["O", "24m", 0.1453, 0.4991, 0.1453]], "relaxed_in": "r²SCANh", "starting_structure": "a measured one from the Crystallography Open Database", "before_relaxation": {"space_group": "P6/mcc", "cell": {"a": 9.208, "c": 9.188}, "sites": [["Be", "6f", 0.5, 0, 0.25], ["Al", "4c", "1/3", "2/3", 0.25], ["Si", "12l", 0.1159, 0.3876, 0], ["O", "12l", 0.0734, 0.7631, 0], ["O", "24m", 0.1456, 0.4985, 0.1453]]}}, "measured": ["Measured at an unlisted temperature: a = 9.208 Å and c = 9.188 Å (Hazen et al., American Mineralogist 71, 977, 1986; COD 9001018). The relaxed volume is 0.2% smaller. In the measured cell, the relaxed fractional coordinates put every atom within 0.01 Å of its measured place."], "notes_on_the_results": {"notes": ["Relaxed Be₃Al₂Si₆O₁₈: space group P6/mcc, 58 atoms in the primitive cell, 11.60 Å³ per atom, 2.65 g/cm³", "Neighbours: Be has 4 O at 1.65 Å [BeO₄, with angles of 91, 109 and 132°]. Al has 6 O at 1.90 Å [AlO₆ octahedron, angles 76 to 97°]. Si has 4 O (1 at 1.59, 1 at 1.60 and 2 at 1.62 Å) [SiO₄ tetrahedron]. O1 has 2 Si at 1.59 and 1.60 Å (168° apart). O2 has 1 Si at 1.62 Å, 1 Be at 1.65 Å and 1 Al at 1.90 Å. The shortest Be–Al distance is 2.65 Å, Be–Si 2.93 Å, Si–Si 3.17 Å and Al–Si 3.27 Å.", "Formation energy: −3.107 eV per atom, from hcp Be (space group P6_3/mmc), fcc Al (space group Fm-3m), Si (space group Fd-3m) and O₂ molecules.", "Magnetism: no moments.", "r²SCAN had relaxed the crystal to 11.68 Å³ per atom.", "Band gap (r²SCANh): 7.06 eV, indirect, from K to Γ. The least direct gap is 7.14 eV, at Γ. On this structure r²SCAN's gap is 6.17 eV, and its least direct gap is 6.25 eV."]}, "run_times": {"this_calculation": ["The learned potential PET-MAD, first guess at the structure, which DFT may not use (58 atoms): 14 s on 4 vCPUs (Intel Xeon).", "r²SCAN single point, 3 runs (58 atoms): from 8 s (4×4×4 k-mesh) to 22 s (3×3×3 k-mesh, spin-polarised) on 16 vCPUs (AMD EPYC), summing to 39 s.", "r²SCAN single point (58 atoms, 2×2×2 k-mesh): 20 s on 4 vCPUs (Intel Xeon).", "r²SCAN relaxation (58 atoms, 3×3×3 k-mesh, 4 steps): 19 s on 16 vCPUs (AMD EPYC).", "r²SCANh relaxation (58 atoms, 2×2×2 k-mesh, 4 steps): 8.0 min on 16 vCPUs (AMD EPYC).", "r²SCAN single point with band energies, 3 runs (58 atoms, 3×3×3 k-mesh): from 15 s (bands at 12 k-points) to 19 s (bands at 40 k-points) on 16 vCPUs, summing to 50 s.", "r²SCANh single point with band energies (58 atoms, 2×2×2 k-mesh, bands at 1 k-point): 2.5 min on 16 vCPUs (Intel Xeon).", "Together these used 3.3 vCPU-hours."]}}